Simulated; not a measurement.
{"formula": "Li2ZnSnSe4", "space_group": "Pc", "property": "the gap and the moments in a hybrid functional", "method": {"name": "a hybrid functional, starting from the crystal as relaxed in r²SCAN", "program": "dft", "settings": {"hybrid": "r2SCAN0"}, "run_in": "r²SCAN0", "as_run": ["The DFT code calculated the crystal as relaxed in r²SCAN, with no atom moved, in r²SCAN0, which has 25% exact exchange at every range, with the rest of exchange and correlation from r²SCAN."], "in_general": "Bands and any moments are made self-consistent in the hybrid from the ground state's magnetic order, with atoms held and without spin–orbit coupling. The less a crystal screens, the more exact exchange it needs. In our tests against 125 nonmagnetic solids' measured gaps, HSE06 was mostly nearer where PBE0 gave under 5 eV, which averaged 0.5 too wide. PBE0 was nearer above. Beyond 6.5 eV both fell short. The DFT code gives the levels and the moments, and our own scripts find the band edges among them."}, "notes": ["The DFT code calculated the crystal as relaxed in r²SCAN, with no atom moved, in r²SCAN0, which has 25% exact exchange at every range, with the rest of exchange and correlation from r²SCAN."], "structure": {"cell": {"a": 6.732, "b": 7.068, "c": 10.738, "beta": 128.78}, "sites": [["Li", "2a", 0, 0.1598, 0], ["Li", "2a", 0.2534, 0.335, 0.755], ["Zn", "2a", 0.7475, 0.3249, 0.2509], ["Sn", "2a", 0.4995, 0.1729, 0.5028], ["Se", "2a", 0.1166, 0.1822, 0.4982], ["Se", "2a", 0.382, 0.3277, 0.2515], ["Se", "2a", 0.6275, 0.1673, 0.0086], ["Se", "2a", 0.8689, 0.3455, 0.7507]], "relaxed_in": "r²SCAN", "starting_structure": "a measured one from the Crystallography Open Database"}, "values": {"band_gap_by_r²SCAN0_in_eV": 3.48}, "notes_on_the_results": {"notes": ["Band gap (r²SCAN0): 3.48 eV, direct, at Γ. r²SCAN's own gap is 2.07 eV, and direct."]}, "run_times": {"this_calculation": ["r²SCAN0 single point with band energies (16 atoms, 36 k-points, bands at 7 k-points): 1.9 min on 16 vCPUs (AMD EPYC)."]}}